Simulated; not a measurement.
{"formula": "CaLaMnSnO6", "space_group": "P1", "property": "magnetic ordering temperature, exchange couplings and magnons", "method": {"name": "r²SCAN linear response, with a classical Monte Carlo", "program": "The DFT code and UppASD 6.0.2"}, "notes": ["These values belong to the calculated collinear order, which may well not be the real one, and another order would have others.", "The spins are turned slightly, with all the electrons free to relax, and the energy is mapped on E = −Σ J e·e over pairs of unit vectors, so a positive J favours parallel spins.", "The response leaves out the U with which the crystal was relaxed.", "The model leaves out anisotropy, which can hold a collinear order against a small gain.", "The Curie–Weiss temperature is much rougher than an ordering temperature, and can have the wrong sign where couplings compete.", "A coupling's neighbours are the number of such pairs that an atom of its first site has, on average.", "With the same couplings, quantum spins S would have mean-field and Curie–Weiss temperatures (S + 1)/S times as large as these classical ones.", "An element's sites are numbered as they come in the structure.", "The values leave out spin–orbit coupling.", "The remaining notes are on the crystal's structure and ground state.", "In our tests on oxides, the gap in r²SCAN with a U missed measured ones by 0.5 eV on average, and was about as often too wide as too narrow.", "r²SCAN+U can choose the wrong magnetic order, or give one to a crystal that really has none.", "With a U, an order of the d orbitals can distort a crystal far more than it really does."], "caution": "Some of these results are doubtful; see the notes after them.", "values": {"curie_temperature_K": null, "mean_field_temperature_K": null, "curie_weiss_temperature_K": 2.9, "model_keeps_the_order": false, "magnon_bandwidth_meV": null, "mean_spins_with_what_they_induce_μB": {"Mn2": 4.0, "Mn1": 4.0}, "chief_couplings": [{"pair": "Mn2–Mn1", "distance_Å": 5.48, "neighbours": 2, "J_meV": 0.46}, {"pair": "Mn2–Mn1", "distance_Å": 5.48, "neighbours": 2, "J_meV": 0.26}, {"pair": "Mn2–Mn1", "distance_Å": 5.63, "neighbours": 1, "J_meV": 0.47}, {"pair": "Mn2–Mn1", "distance_Å": 5.69, "neighbours": 1, "J_meV": -0.94}, {"pair": "Mn2–Mn1", "distance_Å": 5.73, "neighbours": 1, "J_meV": -0.79}, {"pair": "Mn2–Mn2", "distance_Å": 5.62, "neighbours": 2, "J_meV": -0.61}, {"pair": "Mn2–Mn2", "distance_Å": 5.75, "neighbours": 2, "J_meV": 1.3}, {"pair": "Mn1–Mn1", "distance_Å": 5.75, "neighbours": 2, "J_meV": -0.83}]}, "structure": {"cell": {"a": 5.617, "b": 5.745, "c": 7.746, "alpha": 89.4, "beta": 89.52, "gamma": 86.14}, "sites": [["Ca", "1a", 0, 0, 0], ["Ca", "1a", 0.4891, 0.6028, 0.4982], ["La", "1a", 0.0069, 0.0951, 0.5012], ["La", "1a", 0.5189, 0.509, 0.0011], ["Mn", "1a", 0.0059, 0.5537, 0.2522], ["Mn", "1a", 0.5034, 0.0508, 0.7513], ["Sn", "1a", 0.0071, 0.5519, 0.7503], ["Sn", "1a", 0.5038, 0.0496, 0.2492], ["O", "1a", 0.0918, 0.5827, 0.0099], ["O", "1a", 0.2028, 0.8294, 0.7036], ["O", "1a", 0.2211, 0.8563, 0.2945], ["O", "1a", 0.2945, 0.3574, 0.2977], ["O", "1a", 0.314, 0.3401, 0.6999], ["O", "1a", 0.409, 0.0797, 0.9912], ["O", "1a", 0.589, 0.0175, 0.5094], ["O", "1a", 0.7061, 0.7706, 0.8011], ["O", "1a", 0.7149, 0.7445, 0.2088], ["O", "1a", 0.7893, 0.2393, 0.2022], ["O", "1a", 0.8164, 0.2696, 0.8008], ["O", "1a", 0.9098, 0.5251, 0.4929]], "relaxed_in": "r²SCAN+U (U = 1.7 eV on Mn)", "starting_structure": "a calculated one from the Alexandria database"}, "ground_state": {"method": "r²SCAN+U", "program": "dft", "energy_above_hull_meV_per_atom": 40, "magnetic_order": "ferromagnetic", "kind_of_order_is_decided_in_this_method": false}, "notes_on_the_results": {"notes": ["In this calculation it is an insulator.", "All of one atom's couplings add up to: Mn2 +1.92, Mn1 −0.44 meV. The model fades them out between 7 and 14 Å, and each sum is of the faded ones, though the chief couplings are given whole. Couplings that aren't listed change these sums markedly.", "Cooled in UppASD, the model ends in a spiral or canted state, 1.6 meV per spin below this order. That gain is 81.2% of the cooled state's energy. In that state the Mn2–Mn1 pairs at 5.48 Å that are parallel in this order have a mean cosine of 0.00, and the Mn2–Mn1 pairs at 5.69 Å that are parallel in this order have a mean cosine of −0.66.", "In a classical Monte Carlo (UppASD) the cooled state orders at 10 K, against 18 K in mean field. Since that state isn't the collinear order that was calculated, neither of its temperatures is given as a value. Couplings from small turns may not hold so far from the calculated order, so they suggest only that turning some spins would lower it.", "The response is on a k-mesh of 54 points, with a smearing of 0.05 eV.", "For Cr, Mn, Fe and Ni, r²SCAN's couplings are usually too strong (judging by Alaei et al., arXiv:2504.15764). Classical spins order too low, which partly hides that in the temperature.", "The remaining notes are on the crystal's structure and ground state.", "The crystal's relaxation began in space group Pc with 20 atoms in the primitive cell, and didn't keep that symmetry.", "The magnetic order is undecided, since an order that lay near or below parallel spins in rougher runs has no final run on this structure.", "The gap depends on the magnetic order: on the k-points of the final runs in r²SCAN+U, an order with opposed spins at +1.9 meV per Mn has a gap about 0.6 eV wider than the given order's."]}, "run_times": {"this_property": ["r²SCAN single point (40 atoms, 36 k-points, spin-polarised, light settings): 64 s on 16 vCPUs (AMD EPYC).", "r²SCAN single point with exchange couplings (40 atoms, 54 k-points, spin-polarised): 4.8 min on 60 vCPUs (Intel Xeon).", "UppASD, classical Heisenberg Monte Carlo temperature scan with the model's ground state (4 spins and 172 couplings per cell, supercells of some thousands of spins): 2.2 min on 2 vCPUs (AMD EPYC).", "Together these used 5.2 vCPU-hours."]}}